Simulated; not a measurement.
{"formula": "AuCrS2", "space_group": "R3m", "property": "effective masses", "method": {"name": "r²SCAN without spin–orbit coupling or phonons, as the bare bands' conductivity masses, averaged over each edge's carriers at 300 K", "program": "The DFT code and BoltzTraP2 26.3.1", "known_error": "We have no test on magnets, whose masses depend strongly on the functional."}, "notes": ["A carrier's mass is the harmonic mean over directions.", "The distance to the next band is the least at one k-point, among the states within 0.1 eV of the edge.", "Spin–orbit coupling on its heavy atoms can change the masses markedly.", "Spin–orbit coupling splits a degenerate valence top, and can make the holes' density-of-states mass lighter.", "The moments are held in their order, which a real crystal may have lost at 300 K. Another order, even of nearly the same energy, can halve or double a heavy mass.", "The remaining notes are on the crystal's structure and ground state.", "A real form can lie above another if it is made at high pressure or temperature. DFT can also misrank two forms, as r²SCAN puts rutile above anatase, and hcp Co above bcc.", "With spin–orbit coupling a gap in r²SCAN is usually too narrow, so it needn't be nearer the real one than the gap without.", "r²SCAN can choose the wrong magnetic order, or give one to a crystal that really has none."], "caution": "The crystal's structure or ground state is in some doubt; see the notes after the results.", "structure": {"cell": {"a": 3.523, "c": 20.224}, "sites": [["Au", "3a", 0, 0, 0], ["Cr", "3a", 0, 0, 0.1577], ["S", "3a", 0, 0, 0.4248], ["S", "3a", 0, 0, 0.886]], "relaxed_in": "r²SCAN", "starting_structure": "a guess, made by putting other elements into another crystal's structure, and relaxing or resizing it with learned potentials"}, "values": {"electron_mass_mₑ": 0.7, "electron_masses_by_direction_mₑ": {"in the ab plane": 0.76, "along c": 0.61}, "electron_density_of_states_mass_mₑ": 2.9, "effective_density_of_conduction_states_at_300_K_per_cm3": 1.2e+20, "distance_to_the_next_conduction_band_of_its_spin_eV": 0.46, "hole_mass_mₑ": 1.1, "hole_masses_by_direction_mₑ": {"in the ab plane": 1.8, "along c": 0.66}, "hole_density_of_states_mass_mₑ": 1.9, "effective_density_of_valence_states_at_300_K_per_cm3": 6.5e+19, "distance_to_the_next_valence_band_of_its_spin_eV": 0.0}, "ground_state": {"method": "r²SCAN", "program": "dft", "energy_above_hull_meV_per_atom": 176, "magnetic_order": "antiferromagnetic"}, "notes_on_the_results": {"notes": ["Two bands of one spin meet at the valence top, to within 5 meV.", "The magnetic cell is twice as large as the crystal's primitive cell. That folds the bands, so the next band can be the same one, brought from another wavevector.", "The remaining notes are on the crystal's structure and ground state.", "The crystal lies 176 meV per atom above another structure of this formula, a measured one (COD 1510099) in space group R-3m.", "Without a U, the gap in r²SCAN of a compound with moments on an open d shell can be several times too narrow."]}, "run_times": {"this_property": ["r²SCAN single point with band energies, 2 runs (8 atoms, 289 k-points, spin-polarised): 12 s (bands at 1 k-point) and 22 s (bands at 40 k-points) on 4 vCPUs (AMD EPYC).", "r²SCAN single point with band energies, 5 runs (8 atoms, 289 k-points, spin-polarised): from 19 s (bands at 272 k-points) to 32 s (bands at 320 k-points) on 16 vCPUs (AMD EPYC), summing to 1.9 min.", "BoltzTraP2, band interpolation and Boltzmann transport (8 atoms, 10 bands, 775 irreducible k-points): 37 s on 4 vCPUs (AMD EPYC).", "Together these used 35 vCPU-minutes."]}}